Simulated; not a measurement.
{"formula": "FeTiO3", "space_group": "Pnma", "property": "surface energy and band edges", "of": {"face": "(1 2 0)", "termination": "O, with FeO2 at 0.46 Å beneath it as cut"}, "method": {"name": "r²SCAN+U (U = 2.5 eV on Fe and 1.4 eV on Ti) on a slab", "program": "dft"}, "notes": ["In the slab, the orbitals that have a U started from the crystal's own filling. The free atoms were slightly shaken. The outer ions' other fillings weren't searched, and one may lie lower.", "The slab is bare and stoichiometric. A learned potential (PET-OMat) chose its cut and starting positions, from which r²SCAN+U relaxed it, with its middle held.", "The remaining notes are on the crystal's structure and ground state.", "In our tests on oxides, the gap in r²SCAN with a U missed measured ones by 0.5 eV on average, and was about as often too wide as too narrow.", "r²SCAN+U can choose the wrong magnetic order, or give one to a crystal that really has none."], "caution": "Some of these results are doubtful; see the notes after them.", "values": {"surface_energy_J_per_m2": null, "ionisation_energy_eV": null, "electron_affinity_eV": null}, "structure": {"cell": {"a": 5.224, "b": 7.477, "c": 5.193}, "sites": [["Fe", "4c", 0.0374, 0.25, 0.5108], ["Ti", "4a", 0, 0, 0], ["O", "4c", 0.4395, 0.25, 0.6056], ["O", "8d", 0.1794, 0.5573, 0.6743]], "relaxed_in": "r²SCAN+U (U = 2.5 eV on Fe and 1.4 eV on Ti)", "starting_structure": "a calculated one from the Open Quantum Materials Database", "slab": {"atoms": 80, "thickness_A": 12.2, "surface_cell": {"a": 5.19, "b": 12.85, "gamma": 90.0}}}, "ground_state": {"method": "r²SCAN+U", "program": "dft", "energy_above_hull_meV_per_atom": 63, "magnetic_order": "antiferromagnetic"}, "notes_on_the_results": {"notes": ["Those differ slightly, which adds to the error of any difference between the runs, and can by itself fail a check.", "The slab, or the cell that it's set against, may not have kept the crystal's state of spins and orbitals. So its figures are unreliable, and none is given as a value.", "The cut breaks 12.0 Ti–O (1.95 to 1.98 Å) and 6.0 Fe–O (2.07 to 2.16 Å) bonds per nm², besides 12.0 Fe–O (2.56 to 2.71 Å) contacts, for the two new faces together.", "The remaining notes are on the crystal's structure and ground state.", "The crystal lies 63 meV per atom above another structure of this formula, one from the Materials Project in space group P-1."], "on_the_method": {"known_error": "None applies, since it gives no value."}}, "run_times": {"this_property": ["The learned potential PET-OMat, first guess at the structure, which DFT may not use (20 atoms): 14 s on 4 vCPUs (AMD EPYC).", "The learned potential PET-OMat, screening and relaxations of candidate slabs, 4 runs: from 1.7 min (at most 96 atoms, 1 face) to 6.1 min (at most 200 atoms, 3 faces) on 16 vCPUs, summing to 14 min.", "r²SCAN+U relaxation in a fixed cell, 10 runs (spin-polarised): from 87 s (20 atoms, 64 k-points, 9 steps) to 23 min (120 atoms, 8 k-points, cell with vacuum, 11 steps) on 16 vCPUs, summing to 1.7 h.", "r²SCAN+U single point, 3 runs (20 atoms, spin-polarised): from 50 s (60 k-points) to 57 s (64 k-points) on 4 vCPUs (Intel Xeon), summing to 2.7 min.", "r²SCAN+U single point, 10 runs (spin-polarised, cell with vacuum): from 19 s (40 atoms, 12 k-points) to 4.8 min (120 atoms, 8 k-points) on 16 vCPUs, summing to 20 min.", "r²SCAN+U single point with band energies, 3 runs (spin-polarised, cell with vacuum): from 3.8 min (60 atoms, 12 k-points, bands at 29 k-points) to 11 min (100 atoms, 12 k-points, bands at 22 k-points) on 16 vCPUs (Intel Xeon), summing to 24 min.", "r²SCAN+U single point with band energies (20 atoms, 32 k-points, bands at 1 k-point, spin-polarised): 34 s on 4 vCPUs (Intel Xeon).", "r²SCAN+U relaxation in a fixed cell, with its SCF unconverged (40 atoms, 12 k-points, spin-polarised, cell with vacuum): 14 min on 16 vCPUs (Intel Xeon).", "r²SCAN+U relaxation in a fixed cell (40 atoms, 12 k-points, spin-polarised, cell with vacuum, 7 steps): 33 min on 32 vCPUs (Intel Xeon).", "HSE06 single point with band energies (20 atoms, 32 k-points, bands at 3 k-points, spin-polarised): 63 s on 16 vCPUs (AMD EPYC).", "HSE06 single point (40 atoms, 6 k-points, spin-polarised, cell with vacuum): 35 min on 16 vCPUs (Intel Xeon).", "HSE06 single point, unfinished (60 atoms, 6 k-points, spin-polarised, cell with vacuum): 20 h on 16 vCPUs (Intel Xeon).", "Together these used 393 vCPU-hours.", "These runs were for 5 cuts of its faces together."]}}